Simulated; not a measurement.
{"formula": "Y4Pt3Ga", "space_group": "Pmm2", "property": "optical response and colour of a metal", "method": {"name": "r²SCAN", "program": "dft", "known_error": "In our tests on 21 metals, its reflectance near 633 nm missed the measured one by 4 percentage points in the median, but by 19 to 28 in copper, TiN and AuAl₂, and in an earlier test by 38 in VN."}, "notes": ["The spectrum is that of independent particles, without local fields or spin–orbit coupling. The free electrons' damping isn't calculated, but taken as 0.1 eV. The transitions between bands are smeared by 0.1 eV, and their lifetimes, which would smooth peaks and dips, are left out.", "A reflectance is a flat surface's at normal incidence, and the colour is that of its mirror reflection in daylight. They and ε are means over polarisations. The film is free-standing and has that mean ε, and the sunlight is AM1.5G. The sphere is far smaller than the wavelength, and a value for a range is a mean over photon energy.", "The lowest plasmon is taken as the first energy at which ε₁ rises through zero with an ε₂ under 2, or under 5 if that zero is sharp. The strongest peak of energy loss can lie far higher. Over 8 eV ε₁ often grazes zero, so the plasmon can be many eV wide, and another zero could have counted. Its energy hasn't been tested against measurement."], "structure": {"cell": {"a": 3.794, "b": 4.439, "c": 10.678}, "sites": [["Y", "1a", 0, 0, 0], ["Y", "1b", 0, 0.5, 0.2861], ["Y", "1c", 0.5, 0, 0.501], ["Y", "1d", 0.5, 0.5, 0.7718], ["Pt", "1a", 0, 0, 0.7263], ["Pt", "1b", 0, 0.5, 0.5534], ["Pt", "1c", 0.5, 0, 0.2176], ["Ga", "1d", 0.5, 0.5, 0.0629]], "relaxed_in": "r²SCAN", "starting_structure": "a calculated one from the Alexandria database"}, "values": {"unscreened_plasma_energy_of_free_electrons_eV": 3.45, "least_unscreened_plasma_energy_over_polarisations_eV": 1.97, "polarisation_of_plasmon_and_onset": "along a", "lowest_plasmon_eV": 12.92, "interband_onset_eV": null, "reflectance_percent": {"450 nm": 46, "550 nm": 45, "633 nm": 52, "650 nm": 55}, "permittivity_at_633_nm": {"ε1": -4.0, "ε2": 11}, "interband_ε2": {"0.5 eV": 73, "0.75 eV": 51, "1 eV": 35, "1.25 eV": 26, "1.5 eV": 22, "2 eV": 10, "3 eV": 11, "5 eV": 8.5}, "plasmonic_quality_−ε1/ε2_at_633_nm": 0.36, "colour_CIELAB": {"L*": 73, "a*": 2, "b*": -1, "C*": 3}, "sunlight_absorbed_by_an_opaque_piece_percent": 42, "daylight_through_a_10_nm_film_percent": 35, "width_of_hyperbolic_range_eV": 0.0, "absorption_of_a_small_sphere_in_water_um2_per_um3": {"400 to 700 nm": 20, "700 to 1350 nm": 6.0}, "mean_interband_ε2_from_800_to_2500_nm": 39}, "ground_state": {"method": "r²SCAN", "program": "dft", "energy_above_hull_meV_per_atom": 17, "magnetic_order": "none"}, "notes_on_the_results": {"notes": ["The free electrons' plasma energy is 3.45 eV (4.3 along a, 3.7 along b and 2.0 along c). The plasmon is given for light polarised along a, where the crystal conducts best. That polarisation's ε₁ first rises through zero at 2.01 eV, but with an ε₂ of 9.2 that is too damped to count as a plasmon. The lowest zero that is sharp, or has little loss, is the plasmon at 12.92 eV.", "Up to 8 eV, the mean ε₂ of the transitions between bands has a local peak of 14 at 2.5 eV. For light polarised along a, the ε₂ of the transitions between bands is already over 1 at 0.3 eV, the lowest energy that is looked at, so no onset is given. A clear window, in which it stays under 1 just above the plasmon, is looked for only where the plasmon lies under 5 eV.", "At 633 nm, by axis, ε is −1.5 + 9.0i along a, −3.2 + 9.9i along b and −7.5 + 14i along c. Depending on the polarisation, it reflects 44% along a, 50% along b and 61% along c, a contrast of 17 points.", "The absorption of a small sphere of it in water has no strong, clear peak between 0.5 and 5 eV, but rises to 57 μm² per μm³ by 5 eV. The sphere's plasmon needs ε₁ near −3.5 and a small ε₂.", "From 4.15 eV to 4.99 eV, ε₁ is negative for one polarisation and positive for another, and that is the widest of several such stretches. But to count as hyperbolic it has to be larger in size than ε₂ in both, and no such range is 0.05 eV wide. Within that stretch it comes nearest at 4.56 eV, where ε is −0.70 + 7.5i along a, −0.02 + 9.2i along b and 1.1 + 8.5i along c."]}, "run_times": {"this_property": ["r²SCAN single point with independent-particle optics (8 atoms, 336 k-points, 168-point k-mesh for the optics, 144 bands, k·p interpolation between the k-points): 1.8 min on 4 vCPUs (AMD EPYC)."]}}